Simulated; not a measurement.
{"material": "amorphous SiO₂/largely crystalline HfO₂ with an oxide layer of 50% Al and 50% Ti, at 3.6×10¹⁴ cations/cm²", "family": "thinner and thicker dipole layers between amorphous silica and largely crystalline hafnia", "design": {"dopant": "Al", "codopant": "Ti", "share": 50, "cations": 4}, "added_cations_1e14_per_cm2": {"Al": 1.81, "Ti": 1.81}, "method": "Learned potentials made this structure. NEP89 quenched the two films, and PET-MAD relaxed them, and then, with every mass set to 25 u, melted the middle of the stack at 5000 K, held it at 3200 K for 4.5 ps, cooled it to 1400 K in 9 ps and then to 100 K, and relaxed it. r²SCAN at 500 eV (PAW, Γ point, dipole correction) then relaxed it for up to 12 steps, towards 0.12 eV/Å. Atoms tagged 0 stayed where the potentials put them, and those tagged 2 moved as one body. The undoped stacks' and crystalline oxides' values were calculated beforehand in the DFT code, with the same PAW files. A threshold shift is the vacuum step of a blank, which is the same stack with a layer of HfO₂, less this stack's. The blank's layer has as many cations as this one. What HSE06 adds to the blank is taken from a blank with eight. No cell was tested for whether bonds still join the silica to the hafnia.", "check_against_measurements": "At this dose the method failed its check. With La, Al and Y, mean shifts from the blank were 0.165 V off, where predicting no shift gives 0.166, though the three came out in the measured order. From the stack with no layer, which wasn't the check's zero, they were 0.05 V off. The measured values were interpolated or scaled from other doses, and the other elements and quantities are unchecked at this one. Measured with Al alone, in other stacks: +40 mV for each 10¹⁴/cm² (Suarez-Segovia et al., IEEE Electron Device Letters), and +0.12 V for 0.56 nm of its oxide (Zheng et al., IEEE Transactions on Electron Devices, 2022). Measured with Ti alone, in other stacks: about +0.25 V for 1 nm of its oxide (Maeng et al., Applied Physics Letters 96, 082905, 2010).", "limits": "There is no silicon channel, gate metal or fixed charge, and the layer was put at the interface by hand. The potentials have no explicit long-range electrostatics. PET-MAD's energies favour large dipoles more than r²SCAN's do, so it probably exaggerates differences between layers. The slab's free faces can set its gap. The melt's height is fixed by an assumed volume for each oxide, which the added thickness mostly repeats.", "note": "This is one small glass. Its step scatters from glass to glass by 0.6 to 1.2 V, depending on the layer, so only the mean of many is a prediction. A state's shares are as the DFT code divides it among the atoms, and another division would give other shares.", "zero_of_the_shifts": "The blank only adds HfO₂ to HfO₂, which should shift nothing, yet its vacuum step lies 0.21 ± 0.05 V from that of the stack with no layer, for an unknown cause. So the zero of these shifts is unsure by about that much, and those from the blank were mostly more negative than the measured ones.", "threshold_shift_of_all_cells_V": {"mean": 0.027, "standard_error": 0.071, "cells": 127, "mean_from_the_stack_with_no_layer": 0.244}, "r2SCAN": {"vacuum_step_hafnia_less_silica_eV": -1.812, "slab_gap_eV": 3.886, "highest_filled_state_shares": {"O": 0.95, "Si": 0.0, "Hf": 0.05, "Ti": 0.0, "Al": 0.0}, "lowest_empty_state_shares": {"O": 0.21, "Si": 0.01, "Hf": 0.05, "Ti": 0.72, "Al": 0.01}, "threshold_shift_V": 0.421, "largest_force_left_eV_per_angstrom": 0.105, "dopants": {"Al": {"effective_coordination_number": 4.3, "oxygen_bond_angstrom": 1.782, "share_of_its_oxygens_on_Si": 0.44, "share_of_its_oxygens_on_Hf": 0.67}, "Ti": {"effective_coordination_number": 4.19, "oxygen_bond_angstrom": 1.859, "share_of_its_oxygens_on_Si": 0.22, "share_of_its_oxygens_on_Hf": 0.78}}, "Si_O_Si_bridges": 40, "oxygens_on_one_Si": 16, "O_O_bonds": 0}, "structure_from_the_learned_potentials": {"cell_angstrom": [10.5, 10.5, 28.0], "elements": "O O O O O O O O O O Si O O Si O Si O Si Si Si O O Si O Si Si O O O O O O O O O Si Si Si Si O O O O Si Si Si Si O O O O O O Si O Si Si Si O Si Si O O O Si O O O O O O O O O Hf O O Hf O O O O Hf Hf O Hf Hf O O O O O O O Hf Hf Hf O O O Hf O O O O Hf O O O O O Hf Hf O O O O Hf O O O Hf Hf O O Hf Hf O O O Hf O Hf O O Hf Hf O Hf O Hf O O O Ti O Al Al Ti O O O O O O", "tags": "11111101011001100110110011000111111010000000110010101101010001010100000021221212222211112112111112211221111222121222221121212211222221111121221111111111111", "positions_angstrom": [[3.073, 3.038, 15.634], [2.68, 9.22, 13.788], [9.237, 9.859, 10.806], [1.184, 0.516, 10.295], [9.733, 5.241, 11.361], [1.194, 10.474, 17.141], [4.453, 9.65, 6.946], [3.342, 1.394, 13.328], [8.537, 1.467, 6.497], [8.246, 7.294, 10.367], [2.654, 7.642, 14.208], [7.376, 3.233, 5.184], [0.946, 4.693, 7.186], [3.953, 2.566, 12.371], [5.803, 0.117, 10.778], [6.876, 3.673, 9.108], [5.668, 2.308, 6.709], [5.842, 9.39, 11.839], [1.576, 2.104, 10.496], [7.638, 4.477, 6.225], [7.523, 4.713, 10.15], [6.971, 2.121, 9.594], [7.037, 1.801, 5.97], [3.736, 7.984, 9.005], [3.718, 10.454, 14.006], [10.343, 10.273, 9.718], [4.227, 7.091, 6.598], [0.634, 2.072, 6.778], [2.06, 8.692, 7.08], [7.34, 8.949, 12.27], [3.407, 6.741, 13.082], [4.283, 5.852, 10.727], [7.866, 0.903, 13.799], [0.514, 2.669, 11.602], [0.767, 3.888, 14.385], [10.15, 5.696, 7.21], [8.659, 8.469, 11.437], [1.544, 3.213, 7.516], [5.978, 0.838, 9.357], [6.539, 0.26, 5.593], [0.088, 8.867, 8.912], [5.784, 6.479, 8.575], [7.687, 3.846, 7.723], [4.573, 2.698, 7.835], [4.37, 5.658, 12.359], [4.833, 7.086, 9.814], [0.469, 8.68, 7.33], [9.09, 5.178, 6.085], [5.917, 5.863, 12.838], [5.279, 3.87, 8.75], [5.336, 8.116, 10.967], [10.352, 9.984, 6.554], [3.111, 2.325, 11.006], [8.719, 0.085, 14.95], [9.738, 0.863, 8.685], [1.557, 3.608, 15.725], [5.798, 6.813, 6.968], [8.783, 5.774, 10.148], [4.536, 1.378, 8.791], [9.944, 0.983, 7.084], [3.575, 8.362, 7.416], [3.77, 4.16, 12.74], [6.461, 5.6, 6.139], [3.598, 0.31, 15.604], [6.073, 9.755, 6.809], [5.058, 9.87, 13.198], [9.519, 5.755, 8.703], [6.605, 8.215, 6.657], [3.15, 3.108, 7.175], [6.627, 10.364, 8.225], [1.504, 2.949, 9.103], [10.481, 7.232, 6.813], [4.705, 1.306, 20.998], [2.777, 2.677, 18.742], [1.203, 8.028, 22.388], [1.2, 9.282, 20.805], [8.219, 3.759, 13.476], [6.452, 5.443, 21.287], [5.588, 2.392, 12.49], [1.205, 6.556, 21.0], [6.451, 4.068, 22.758], [8.199, 9.284, 20.805], [9.952, 5.445, 21.288], [4.705, 2.776, 22.389], [6.43, 4.539, 19.06], [1.148, 3.883, 18.735], [1.305, 9.134, 18.634], [6.106, 7.571, 18.327], [8.202, 6.559, 20.998], [9.996, 5.245, 19.012], [3.156, 7.933, 18.604], [1.206, 4.03, 20.808], [9.752, 7.77, 12.334], [6.178, 0.152, 19.11], [4.505, 3.916, 18.746], [2.865, 6.461, 17.287], [2.802, 1.201, 17.188], [2.954, 1.628, 22.815], [2.952, 4.069, 22.766], [6.078, 4.129, 14.939], [8.298, 3.87, 18.636], [9.948, 1.63, 22.815], [2.954, 6.88, 22.816], [8.553, 4.735, 16.888], [5.431, 9.562, 16.914], [7.176, 5.619, 14.328], [3.042, 10.449, 18.916], [6.452, 9.32, 22.763], [8.203, 1.311, 20.989], [4.703, 6.558, 20.996], [0.942, 7.399, 17.579], [9.95, 0.194, 21.288], [6.383, 0.855, 17.189], [6.451, 6.877, 22.815], [9.952, 6.879, 22.814], [4.709, 9.283, 20.803], [4.7, 4.031, 20.807], [2.952, 0.194, 21.288], [2.868, 5.23, 19.141], [10.108, 10.284, 19.081], [1.202, 1.306, 21.005], [4.871, 9.021, 18.767], [4.704, 8.028, 22.387], [9.169, 6.366, 14.783], [2.953, 9.321, 22.757], [8.203, 2.778, 22.384], [9.922, 1.157, 17.591], [7.744, 10.108, 16.234], [8.203, 4.036, 20.802], [6.457, 1.627, 22.812], [8.202, 8.028, 22.389], [9.951, 4.071, 22.759], [6.455, 0.191, 21.287], [4.908, 2.336, 17.486], [9.52, 9.29, 14.548], [10.082, 3.924, 12.753], [9.787, 6.285, 16.812], [10.078, 2.66, 18.956], [1.203, 2.779, 22.392], [6.546, 7.093, 15.473], [2.954, 5.441, 21.292], [9.948, 9.321, 22.76], [1.373, 4.934, 16.765], [8.639, 7.721, 17.288], [6.925, 8.198, 16.803], [1.126, 7.203, 14.418], [4.826, 3.38, 15.913], [10.044, 7.753, 14.002], [6.81, 2.396, 13.846], [7.957, 1.995, 17.808], [4.313, 4.886, 16.992], [3.369, 7.359, 15.646], [1.023, 2.508, 16.868], [9.624, 1.222, 15.633], [5.877, 1.806, 15.333]]}, "structure_after_r2SCAN": {"cell_angstrom": [10.5, 10.5, 28.0], "elements": "O O O O O O O O O O Si O O Si O Si O Si Si Si O O Si O Si Si O O O O O O O O O Si Si Si Si O O O O Si Si Si Si O O O O O O Si O Si Si Si O Si Si O O O Si O O O O O O O O O Hf O O Hf O O O O Hf Hf O Hf Hf O O O O O O O Hf Hf Hf O O O Hf O O O O Hf O O O O O Hf Hf O O O O Hf O O O Hf Hf O O Hf Hf O O O Hf O Hf O O Hf Hf O Hf O Hf O O O Ti O Al Al Ti O O O O O O", "tags": "11111101011001100110110011000111111010000000110010101101010001010100000021221212222211112112111112211221111222121222221121212211222221111121221111111111111", "positions_angstrom": [[3.067, 2.938, 15.427], [2.672, 9.185, 13.64], [9.157, 9.924, 10.734], [1.191, 0.481, 10.278], [9.729, 5.294, 11.331], [1.184, 10.421, 16.872], [4.453, 9.65, 6.946], [3.394, 1.318, 13.242], [8.537, 1.467, 6.497], [8.209, 7.304, 10.315], [2.648, 7.621, 14.093], [7.376, 3.233, 5.184], [0.946, 4.693, 7.186], [3.95, 2.521, 12.297], [5.835, 0.065, 10.756], [6.876, 3.673, 9.108], [5.668, 2.308, 6.709], [5.889, 9.326, 11.799], [1.546, 2.072, 10.461], [7.638, 4.477, 6.225], [7.516, 4.719, 10.152], [6.973, 2.121, 9.595], [7.037, 1.801, 5.97], [3.736, 7.984, 9.005], [3.758, 10.375, 13.909], [10.336, 10.271, 9.702], [4.227, 7.091, 6.598], [0.634, 2.072, 6.778], [2.06, 8.692, 7.08], [7.386, 8.879, 12.242], [3.297, 6.661, 12.964], [4.268, 5.805, 10.678], [7.843, 0.846, 13.662], [0.443, 2.63, 11.526], [0.798, 3.908, 14.196], [10.15, 5.696, 7.21], [8.687, 8.49, 11.338], [1.544, 3.213, 7.516], [5.978, 0.838, 9.357], [6.539, 0.26, 5.593], [0.088, 8.867, 8.912], [5.784, 6.479, 8.575], [7.687, 3.846, 7.723], [4.573, 2.698, 7.835], [4.332, 5.604, 12.301], [4.822, 7.061, 9.796], [0.469, 8.68, 7.33], [9.09, 5.178, 6.085], [5.86, 5.828, 12.829], [5.279, 3.87, 8.75], [5.355, 8.054, 10.958], [10.352, 9.984, 6.554], [3.071, 2.301, 10.968], [8.821, 0.089, 14.731], [9.738, 0.863, 8.685], [1.572, 3.554, 15.521], [5.798, 6.813, 6.968], [8.763, 5.792, 10.119], [4.536, 1.378, 8.791], [9.944, 0.983, 7.084], [3.575, 8.362, 7.416], [3.764, 4.103, 12.718], [6.461, 5.6, 6.139], [3.664, 0.185, 15.515], [6.073, 9.755, 6.809], [5.102, 9.776, 13.161], [9.519, 5.755, 8.703], [6.605, 8.215, 6.657], [3.15, 3.108, 7.175], [6.627, 10.364, 8.225], [1.504, 2.949, 9.103], [10.481, 7.232, 6.813], [4.722, 1.275, 20.713], [2.789, 2.648, 18.502], [1.22, 7.996, 22.103], [1.218, 9.25, 20.52], [8.19, 3.706, 13.326], [6.469, 5.412, 21.003], [5.584, 2.376, 12.307], [1.222, 6.525, 20.715], [6.468, 4.037, 22.473], [8.216, 9.252, 20.52], [9.97, 5.414, 21.003], [4.722, 2.745, 22.105], [6.448, 4.557, 18.776], [1.128, 3.811, 18.479], [1.32, 9.105, 18.368], [6.271, 7.59, 18.206], [8.219, 6.528, 20.713], [10.024, 5.2, 18.721], [3.238, 7.917, 18.34], [1.223, 3.999, 20.523], [9.941, 7.868, 12.086], [6.171, 0.17, 18.833], [4.528, 3.888, 18.479], [2.896, 6.42, 17.079], [2.764, 1.166, 16.978], [2.972, 1.597, 22.53], [2.969, 4.038, 22.481], [6.141, 4.011, 14.82], [8.317, 3.905, 18.321], [9.965, 1.598, 22.53], [2.972, 6.849, 22.531], [8.584, 4.78, 16.557], [5.641, 9.477, 16.641], [7.205, 5.542, 14.234], [3.043, 10.419, 18.667], [6.469, 9.289, 22.478], [8.22, 1.28, 20.704], [4.72, 6.527, 20.711], [1.018, 7.336, 17.375], [9.967, 0.162, 21.004], [6.406, 0.846, 16.923], [6.468, 6.846, 22.53], [9.97, 6.848, 22.529], [4.726, 9.251, 20.518], [4.717, 4.0, 20.522], [2.969, 0.163, 21.003], [2.896, 5.197, 18.881], [10.126, 10.262, 18.811], [1.219, 1.275, 20.72], [4.938, 8.994, 18.483], [4.721, 7.996, 22.103], [9.211, 6.295, 14.439], [2.97, 9.289, 22.472], [8.22, 2.746, 22.099], [9.837, 1.082, 17.286], [8.04, 10.231, 16.203], [8.22, 4.004, 20.517], [6.474, 1.595, 22.528], [8.219, 7.997, 22.104], [9.968, 4.04, 22.474], [6.472, 0.16, 21.002], [4.932, 2.298, 17.266], [9.468, 9.209, 14.346], [10.042, 3.914, 12.646], [9.929, 6.249, 16.453], [10.039, 2.604, 18.664], [1.22, 2.748, 22.107], [6.654, 7.015, 15.413], [2.971, 5.41, 21.008], [9.965, 9.29, 22.475], [1.409, 4.891, 16.534], [8.859, 7.712, 17.028], [7.112, 8.156, 16.682], [1.109, 7.211, 14.407], [4.81, 3.296, 15.689], [10.083, 7.724, 13.76], [6.797, 2.354, 13.666], [7.932, 2.081, 17.453], [4.311, 4.829, 16.717], [3.452, 7.362, 15.473], [1.003, 2.474, 16.644], [9.818, 1.222, 15.267], [5.796, 1.706, 15.084]]}, "run_times": ["melt and quench of 2 cells with the learned potential PET-MAD, 64 runs (155 atoms): 1,878 to 4,129 s each on 4 vCPUs (AMD EPYC, Intel Xeon).", "r²SCAN relaxation, 128 runs (155 atoms): 105 to 705 s each on 16 vCPUs (AMD EPYC, Intel Xeon).", "HSE06 single point, 4 runs (155 atoms): 358 to 824 s each on 16 vCPUs (AMD EPYC, Intel Xeon)."]}